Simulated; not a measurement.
{"formula": "Na2AgCaBr5", "space_group": "Cmc2_1", "property": "effective masses", "method": {"name": "r²SCAN+rVV10 without spin–orbit coupling or phonons, as the bare bands' conductivity masses, averaged over each edge's carriers at 300 K", "program": "The DFT code and BoltzTraP2 26.3.1", "known_error": "We have no test on bands as narrow as its holes', whose masses depend strongly on the functional, and whose real carriers often hop as small polarons, while in our tests the electrons' masses of 12 semiconductors were 8% off HSE06's."}, "notes": ["A carrier's mass is the harmonic mean over directions.", "The distance to the next band is the least at one k-point, among the states within 0.1 eV of the edge.", "The remaining notes are on the crystal's structure and ground state.", "r²SCAN+rVV10 puts Cu's and Ag's filled d levels too high, so such a compound's gap is typically 1 to 2 eV too narrow, and can close."], "caution": "The crystal's structure or ground state is in some doubt; see the notes after the results.", "values": {"electron_mass_mₑ": 0.37, "electron_masses_by_direction_mₑ": {"along c": 0.36, "along a": 0.37, "along b": 0.38}, "electron_density_of_states_mass_mₑ": 0.36, "effective_density_of_conduction_states_at_300_K_per_cm3": 5.5e+18, "conduction_bottom_at": "Γ", "distance_to_the_next_conduction_band_eV": 0.86, "hole_mass_mₑ": 4.1, "hole_masses_by_direction_mₑ": {"along c": 2.8, "along a": 3.0, "along b": 35}, "hole_density_of_states_mass_mₑ": 4.6, "effective_density_of_valence_states_at_300_K_per_cm3": 2.5e+20, "valence_top_at": "Γ", "distance_to_the_next_valence_band_eV": 0.0}, "structure": {"cell": {"a": 4.168, "b": 17.702, "c": 14.175}, "sites": [["Na", "4a", 0, 0.0722, 0], ["Na", "4a", 0, 0.1012, 0.3018], ["Ag", "4a", 0, 0.4243, 0.2148], ["Ca", "4a", 0, 0.2411, 0.612], ["Br", "4a", 0, 0.0808, 0.5909], ["Br", "4a", 0, 0.2381, 0.9763], ["Br", "4a", 0, 0.2676, 0.254], ["Br", "4a", 0, 0.4006, 0.6473], ["Br", "4a", 0, 0.4953, 0.3785]], "relaxed_in": "r²SCAN+rVV10", "starting_structure": "a calculated one from the Alexandria database"}, "ground_state": {"method": "r²SCAN+rVV10", "program": "dft", "energy_above_hull_meV_per_atom": 47, "magnetic_order": "none"}, "notes_on_the_results": {"notes": ["The remaining notes are on the crystal's structure and ground state.", "The crystal's relaxation moved far from the starting structure."]}, "run_times": {"this_property": ["r²SCAN+rVV10 single point with band energies, 6 runs (18 atoms, 20 k-points): from 9 s (bands at 21 k-points) to 98 s (bands at 320 k-points) on 16 vCPUs (Intel Xeon), summing to 4.2 min.", "BoltzTraP2, band interpolation and Boltzmann transport (18 atoms, 6 bands, 292 irreducible k-points): 15 s on 4 vCPUs (Intel Xeon).", "Together these used 68 vCPU-minutes."]}}